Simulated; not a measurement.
{"formula": "NbBi", "space_group": "Pmma", "property": "orbital make-up of the electronic states", "method": {"name": "r²SCAN+rVV10, with Löwdin's projections of the states", "program": "our DFT code", "known_error": "In our tests on 61 crystals, our DFT code and VASP agreed within 0.05 eV on a centre and 1 point on a share nine times in ten, but another choice of orbitals often changes a share by 10 to 60% of itself, and typically moves a centre by 0.1 eV, or by 0.3 for an early metal's d and 0.7 for a metal's p."}, "notes": ["Our DFT code projects the states on free atoms' orbitals, made orthogonal by Löwdin's method, and our own script averages over energy, so counts and shares are approximate.", "A shell's centre is the mean energy of the middle 80% of its filled states, over all its element's atoms, and its marks are the means around their 10% and 90% points. Its count includes its share of the bonds, so a formally empty shell has one too.", "Energies are from the Fermi level, and states are counted down to −17 eV. A shell may have gaps between its marks, so its centre is a mean and needn't be a level. Weight in a distant band can pull a mark far out, and the centre too.", "Densities of states are of both spins, and are converged to about 5%, except beside narrow peaks and in dips. Those at the Fermi level are averaged over about 0.1 eV, so beside a steep edge they take in its tail.", "The rest of the states lies in shells that aren't named, such as most elements' outer s, or in no orbital, as between the atoms. Most metals' empty p shells aren't projected on, so their neighbours' counts and shares take in part of that weight.", "These states are calculated without spin–orbit coupling, which would split Bi 6p."], "caution": "The crystal's structure or ground state is in some doubt; see the notes after the results.", "values": {"filled_shells": {"Nb 4d": {"electrons_per_atom": 4.3, "centre_eV": -2.09, "lower_mark_eV": -4.7, "upper_mark_eV": -0.6}, "Bi 6s": {"electrons_per_atom": 1.8, "centre_eV": -10.9, "lower_mark_eV": -12.0, "upper_mark_eV": -5.7}, "Bi 6p": {"electrons_per_atom": 3.2, "centre_eV": -2.83, "lower_mark_eV": -4.7, "upper_mark_eV": -0.9}}, "states_at_the_fermi_level_per_eV_per_atom": 0.6, "mean_states_per_eV_per_atom_in_ranges_from_the_fermi_level": {"−1.5 to 0 eV": 0.79, "−0.3 to 0 eV": 0.49, "0 to 0.3 eV": 0.65, "0 to 1.5 eV": 0.68}, "shares_at_the_fermi_level_percent": {"Nb 4d": 53, "Bi 6p": 40, "Bi 6s": 2, "the rest": 5}, "states_at_the_fermi_level_per_eV_per_atom_of_its_element": {"Nb 4d": 0.63, "Bi 6s": 0.021, "Bi 6p": 0.48}}, "structure": {"cell": {"a": 5.62, "b": 4.604, "c": 7.794}, "sites": [["Nb", "2a", 0, 0, 0], ["Nb", "2f", 0.25, 0.5, 0.1189], ["Bi", "2e", 0.25, 0, 0.3556], ["Bi", "2f", 0.25, 0.5, 0.7489]], "relaxed_in": "r²SCAN+rVV10", "starting_structure": "a calculated one from the Open Quantum Materials Database"}, "ground_state": {"method": "r²SCAN+rVV10", "program": "our DFT code", "energy_above_hull_meV_per_atom": 90, "magnetic_order": "none"}, "notes_on_the_results": {"notes": ["Within 1.5 eV of the Fermi level the density of states, per eV and atom and averaged over about 0.1 eV, is highest (1.21) at −1.10 eV. Within 1.5 eV of the Fermi level it is lowest (0.42) at −0.25 eV.", "The remaining notes are on the crystal's structure and ground state.", "Another structure of this formula, one from our own calculations in space group P4/nmm, lies 88 meV per atom below the crystal."]}, "run_times": {"this_property": ["Our DFT code, r²SCAN+rVV10 single point with density of states (8 atoms, 280 k-points, 1,512-point k-mesh for the density of states): 30 s on 16 vCPUs (AMD EPYC)."]}}